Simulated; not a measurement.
{"formula": "Ba2SrO3", "space_group": "Immm", "property": "lattice thermal conductivity", "of": {"temperature_K": 300}, "method": {"name": "the phonons' Boltzmann equation with three-phonon, four-phonon and isotope scattering, and wave-like tunnelling between branches, on forces from r²SCAN", "program": "The DFT code, phono3py 4.13 and FourPhonon 1.3, with our own scripts for the force constants", "known_error": "In our test of r²SCAN near 300 K on 7 crystals with such strongly damped phonons, it was typically a factor of 1.4 from the measured value, and mostly too low."}, "notes": ["Ba and Sr are ordered here on sites with like surroundings, over which a real sample may mix them at random. The conductivity is the ordered model's. Scattering by disorder is left out, so the disordered alloy's may be several times lower, above all where it mixes unlike masses.", "The conductivity is a mean over directions, for the perfect lattice as it is at 0 K, whether or not that survives to this temperature.", "The force constants were fitted to the forces in 156 randomly displaced supercells, with Born charges found by perturbation theory with r²SCAN.", "The strongest bonds set the cubic forces' share, which says little of a loosely held atom.", "The carriers' medians are weighted by the heat that each mode carries, and that of the free path needn't be the product of the other two. These medians follow whichever modes still carry the heat, so more scattering can raise them.", "Branches are counted from the lowest at each wavevector.", "The phonons' mesh has 2,210 wavevectors, and a listed mode's share of the heat is that of all its equivalent wavevectors together. The modes nearest Γ also stand for the longer waves that the mesh misses, so their shares, and those of the lowest frequencies, depend on the mesh. The four-phonon rates are sampled at random, so the lifetime and share of a mode that is scattered mostly that way can be far off.", "Tunnelling between branches is in the conductivity, and is left out of the shares of the heat and of the medians.", "The grains' walls are taken to scatter every phonon. The values by axis within one grain have the bulk crystal's tunnelling.", "Wavevectors q are in the reciprocal axes of the conventional cell.", "The remaining notes are on the crystal's structure and ground state.", "The gap in r²SCAN is typically 20 to 30% too narrow, by our tests."], "caution": "Some of these results are doubtful; see the notes after them.", "structure": {"cell": {"a": 3.813, "b": 5.417, "c": 11.556}, "sites": [["Ba", "4i", 0, 0, 0.3346], ["Sr", "2a", 0, 0, 0], ["O", "2d", 0.5, 0, 0.5], ["O", "4j", 0.5, 0, 0.154]], "relaxed_in": "r²SCAN", "starting_structure": "a calculated one from the Alexandria database"}, "values": {"conductivity_W_per_m_K": 2.7, "conductivity_by_axis_W_per_m_K": {"a": 3.0, "b": 2.7, "c": 2.5}, "isotopically_pure_conductivity_W_per_m_K": 2.7, "conductivity_in_100_nm_grains_W_per_m_K": 2.0, "conductivity_by_axis_within_one_100_nm_grain_W_per_m_K": {"a": 2.3, "b": 1.9, "c": 1.7}, "frequency_below_which_heat_is_carried_in_100_nm_grains_cm-1": {"50%": 73, "90%": 312}, "percent_of_heat_by_the_lowest_three_branches_in_100_nm_grains": 53, "lattice_thermal_diffusivity_mm2_per_s": 1.4, "isochoric_heat_capacity_MJ_per_m3_K": 1.93, "heat_carriers": {"median_free_path_nm": 17, "median_speed_km_per_s": 2.5, "median_lifetime_ps": 6.3, "percent_of_heat_capacity_that_carries_half_the_heat": 0.9}, "frequency_below_which_heat_is_carried_cm-1": {"50%": 51, "90%": 245}, "percent_of_heat_by_frequency_cm-1": {"0 to 50": 50, "50 to 100": 24, "100 to 150": 10, "150 to 200": 3, "200 to 250": 3, "250 to 300": 2, "300 to 350": 3, "over 350": 4}, "percent_of_heat_by_branch": {"1": 28, "2": 21, "3": 18, "4": 4, "5": 4, "6": 3, "7 to 18": 22}, "modes_that_carry_the_most_heat": [{"branch": 1, "at": "q = (0, 1/13, 0)", "equivalent_wavevectors": 2, "frequency_cm-1": 12, "speed_km_per_s": 2.5, "lifetime_ps": 320, "percent_of_heat": 4.3}, {"branch": 1, "at": "q = (1/17, 0, 0)", "equivalent_wavevectors": 2, "frequency_cm-1": 14, "speed_km_per_s": 2.6, "lifetime_ps": 230, "percent_of_heat": 3.7}, {"branch": 1, "at": "q = (0, 0, 1/5)", "equivalent_wavevectors": 2, "frequency_cm-1": 14, "speed_km_per_s": 2.5, "lifetime_ps": 210, "percent_of_heat": 3.6}, {"branch": 2, "at": "q = (0, 1/13, 0)", "equivalent_wavevectors": 2, "frequency_cm-1": 12, "speed_km_per_s": 2.5, "lifetime_ps": 240, "percent_of_heat": 3.3}, {"branch": 1, "at": "q = (1/17, 0, 1/5)", "equivalent_wavevectors": 4, "frequency_cm-1": 20, "speed_km_per_s": 2.4, "lifetime_ps": 100, "percent_of_heat": 2.6}, {"branch": 1, "at": "q = (1/17, 1/13, 1/5)", "equivalent_wavevectors": 8, "frequency_cm-1": 23, "speed_km_per_s": 2.5, "lifetime_ps": 52, "percent_of_heat": 2.4}, {"branch": 3, "at": "q = (0, 0, 1/5)", "equivalent_wavevectors": 2, "frequency_cm-1": 28, "speed_km_per_s": 4.8, "lifetime_ps": 33, "percent_of_heat": 2.1}, {"branch": 2, "at": "q = (1/17, 0, 1/5)", "equivalent_wavevectors": 4, "frequency_cm-1": 20, "speed_km_per_s": 2.5, "lifetime_ps": 79, "percent_of_heat": 2.1}], "heat_capacity_weighted_anharmonic_linewidth_percent_of_frequency": 7.7, "cubic_forces_at_classical_thermal_displacements_percent_of_harmonic": 18, "four_phonon_percent_of_heat_carrying_phonons_scattering": 15, "tunnelling_percent_of_conductivity": 11}, "ground_state": {"method": "r²SCAN", "program": "dft", "energy_above_hull_meV_per_atom": 21, "magnetic_order": "none"}, "notes_on_the_results": {"notes": ["The conductivity would be 18% higher without four-phonon scattering, and 1% lower in the relaxation-time approximation.", "Our own correction for the longest sound waves, which phono3py's mesh samples poorly, gives 11% of the conductivity.", "Tunnelling isn't calculated again for the mean values without four-phonon scattering, with one isotope of each element and in grains, but is held at 0.30 W/(m K).", "By the fitted force constants, the lowest optical mode at Γ is 73 cm⁻¹, moving the atoms mostly along a, with 100% of its kinetic energy on Ba; and the lowest mode of the waves that double the cell, at the zone-boundary point q = (0, 0, 1), is 51 cm⁻¹, moving the atoms mostly along a, with 100% of its kinetic energy on Ba.", "At 300 K its phonons are strongly damped. Heat then also shifts their frequencies, which is left out, and can change the value by a third or more.", "A separate calculation of its harmonic spectrum, by frozen waves, found no imaginary mode at its own wavevectors."]}, "run_times": {"this_property": ["Drawing of randomly displaced supercells: 1 s on 4 vCPUs (AMD EPYC).", "r²SCAN single point, 160 runs: from 5 s (18 atoms, 2×2×2 k-mesh) to 22 s (30 atoms, 12 k-points) on 4 vCPUs (AMD EPYC), summing to 31 min.", "r²SCAN DFPT permittivity and Born charges with their ground state (6 atoms, 128 k-points, further k-points of its own for the field's response): 19 s on 4 vCPUs (AMD EPYC).", "phono3py and FourPhonon, phonon Boltzmann transport with three-phonon scattering and randomly sampled four-phonon processes, after a fit of force constants to given forces (6 atoms, 2,210 three-phonon q-points): 6.0 min on 16 vCPUs (AMD EPYC).", "Together these used 3.7 vCPU-hours."]}}